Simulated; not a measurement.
{"material": "amorphous SiO₂/largely crystalline HfO₂ with an oxide layer of Ho", "family": "dipole layers between amorphous silica and largely crystalline hafnia", "design": {"dopant": "Ho", "codopant": null, "share": 50}, "added_cations_1e14_per_cm2": {"Ho": 7.26}, "method": "Learned potentials made this structure. NEP89 quenched the two films, and PET-MAD relaxed them, and then, with every mass set to 25 u, melted the middle of the stack at 5000 K, held it at 3200 K for 4.5 ps, cooled it to 1400 K in 9 ps and then to 100 K, and relaxed it. r²SCAN in our DFT code at 500 eV (PAW, Γ point, dipole correction) then relaxed it for up to 12 steps, towards 0.12 eV/Å. Atoms tagged 0 stayed where the potentials put them, and those tagged 2 moved as one body. The undoped stacks' and crystalline oxides' values were calculated beforehand in our DFT code, with the same PAW files. A threshold shift is the vacuum step of a blank, which is the same stack with a layer of HfO₂, less this stack's. The learned potential is poor for open 4f shells, so it melted Y in place of Ho, and only the DFT relaxation tells the two apart. There Ho is trivalent, with its 4f electrons held in the core, so their levels are left out of the gap.", "check_against_measurements": "This method missed its check: for six elements, differences between mean shifts were 0.32 V off, where 0.25 was allowed and predicting no change gives 0.44. That supports a large change's direction, and not its size. The other quantities are unchecked. No measured shift was compared for Ho.", "limits": "There is no silicon channel, gate metal or fixed charge, and the layer was put at the interface by hand. The potentials have no explicit long-range electrostatics. PET-MAD's energies favour large dipoles more than r²SCAN's do, so it probably exaggerates differences between layers. The slab's free faces can set its gap. The melt's height is fixed by an assumed volume for each oxide, which the added thickness mostly repeats.", "note": "This is one small glass. Its step scatters from glass to glass by 0.6 to 1.2 V, depending on the layer, so only the mean of many is a prediction. A state's shares are as our DFT code divides it among the atoms, and another division would give other shares.", "caution": "Some of these results are doubtful; see the notes after them.", "zero_of_the_shifts": "The blank only adds HfO₂ to HfO₂, which should shift nothing, yet its vacuum step lies 0.26 ± 0.05 V from that of the stack with no layer, for an unknown cause. So the zero of these shifts is unsure by about that much, and those from the blank were mostly more negative than the measured ones.", "threshold_shift_of_all_cells_V": {"mean": -0.288, "standard_error": 0.065, "cells": 128, "mean_from_the_stack_with_no_layer": -0.023}, "r2SCAN": {"vacuum_step_hafnia_less_silica_eV": -0.899, "slab_gap_eV": 4.149, "highest_filled_state_shares": {"O": 0.93, "Si": 0.01, "Hf": 0.03, "Ho": 0.02}, "lowest_empty_state_shares": {"O": 0.41, "Si": 0.0, "Hf": 0.59, "Ho": 0.0}, "threshold_shift_V": 0.103, "largest_force_left_eV_per_angstrom": 0.118, "dopants": {"Ho": {"effective_coordination_number": 5.42, "oxygen_bond_angstrom": 2.265, "share_of_its_oxygens_on_Si": 0.44, "share_of_its_oxygens_on_Hf": 0.59}}, "Si_O_Si_bridges": 41, "oxygens_on_one_Si": 14, "O_O_bonds": 0}, "structure_from_the_learned_potentials": {"cell_angstrom": [10.5, 10.5, 29.0], "elements": "O Si O O Si O O O Si O O O Si Si O O Si O O Si Si Si O O O O O O O Si Si O O Si O Si Si O Si O O O O O O O Si O O Si O Si O Si O Si O O O Si O O O Si O O Si Si O O O O O O Hf O O Hf O Hf O Hf O O Hf O O O O O O Hf O O Hf Hf O O Hf O Hf O O O O O O Hf Hf Hf O Hf O Hf Hf O Hf O O O O Hf O O O Hf Hf O O Hf O O O Hf O O Hf O O O Hf O O O O O Ho O O O O O Ho Ho Ho O O Ho O Ho O Ho O Ho", "tags": "11101001111001111000000001101101110011010000100011111010011010010000101122212222121121212211212111112211211111222112112211221221122212111222122111111111111111111111", "positions_angstrom": [[10.207, 3.244, 16.027], [9.795, 9.331, 13.932], [5.985, 6.174, 9.193], [5.727, 4.44, 7.402], [4.51, 7.537, 11.974], [9.86, 3.636, 6.003], [4.069, 10.345, 7.741], [7.666, 8.188, 10.721], [1.966, 1.03, 10.954], [7.038, 3.996, 9.878], [5.798, 8.44, 12.493], [3.89, 1.062, 5.399], [5.192, 7.603, 6.187], [5.599, 1.782, 11.327], [0.903, 4.842, 9.981], [3.177, 5.817, 9.242], [1.587, 6.183, 9.377], [2.062, 2.992, 5.751], [9.553, 6.292, 6.161], [6.739, 4.906, 8.56], [4.602, 10.347, 6.196], [10.162, 10.208, 6.629], [0.714, 2.523, 7.939], [4.682, 3.587, 5.315], [3.867, 2.398, 7.657], [0.95, 5.965, 15.22], [4.544, 0.983, 15.56], [0.279, 1.008, 5.831], [8.812, 2.124, 9.124], [8.598, 8.711, 9.497], [3.622, 2.554, 6.038], [1.336, 7.501, 10.331], [5.06, 3.258, 11.836], [7.399, 8.184, 12.339], [6.201, 0.14, 6.364], [4.479, 6.776, 9.03], [0.669, 8.773, 11.136], [0.528, 1.556, 10.391], [4.22, 1.172, 8.683], [2.963, 1.124, 9.699], [7.399, 4.626, 5.427], [4.439, 8.884, 5.489], [8.222, 4.952, 7.874], [5.248, 6.187, 5.392], [5.467, 1.485, 9.665], [1.017, 6.368, 7.868], [5.783, 4.693, 5.81], [9.318, 7.638, 8.496], [0.212, 8.545, 12.698], [10.427, 4.795, 11.294], [3.335, 8.12, 12.88], [5.161, 10.142, 16.273], [1.791, 9.945, 11.301], [8.778, 4.847, 6.327], [5.007, 0.631, 12.224], [7.301, 9.563, 6.866], [8.658, 9.953, 6.088], [9.62, 6.15, 11.489], [7.533, 6.755, 13.105], [10.303, 7.266, 7.252], [7.266, 2.023, 11.438], [10.142, 0.188, 8.183], [4.367, 7.405, 7.557], [8.136, 2.87, 10.365], [7.586, 9.566, 8.469], [0.325, 8.695, 6.598], [10.347, 1.604, 8.95], [0.586, 2.57, 6.323], [9.28, 3.618, 11.214], [6.732, 8.081, 6.464], [9.869, 9.335, 10.33], [4.39, 7.73, 10.352], [8.719, 9.32, 21.671], [5.22, 6.597, 21.87], [1.721, 8.071, 23.256], [1.529, 0.144, 18.053], [3.462, 1.676, 23.68], [10.467, 0.235, 22.15], [5.213, 4.068, 21.674], [10.467, 5.484, 22.157], [2.116, 9.588, 15.215], [5.222, 8.071, 23.26], [8.981, 0.531, 17.991], [6.614, 10.289, 16.934], [6.968, 0.233, 22.157], [3.533, 5.164, 20.04], [6.966, 1.673, 23.685], [6.86, 10.362, 19.859], [10.47, 9.366, 23.623], [1.718, 6.597, 21.868], [6.96, 5.319, 19.977], [8.722, 9.609, 19.439], [1.716, 1.347, 21.864], [10.075, 0.269, 14.538], [8.714, 2.82, 23.261], [1.78, 9.23, 19.455], [5.154, 4.78, 17.813], [3.216, 2.728, 19.532], [1.635, 7.848, 15.896], [3.474, 6.885, 16.023], [1.714, 2.819, 23.257], [6.973, 9.367, 23.633], [7.169, 2.66, 16.351], [0.012, 2.835, 19.213], [3.469, 6.927, 23.68], [8.549, 4.842, 17.811], [3.421, 0.065, 19.983], [7.16, 1.443, 17.901], [1.452, 4.191, 15.99], [1.588, 4.023, 19.572], [10.466, 1.672, 23.681], [3.468, 5.484, 22.155], [8.719, 6.598, 21.869], [5.012, 9.201, 19.529], [3.201, 1.25, 18.152], [8.717, 1.35, 21.868], [8.911, 3.96, 19.578], [1.911, 4.92, 17.796], [3.472, 9.369, 23.631], [10.471, 6.925, 23.684], [3.42, 8.034, 19.824], [7.225, 6.442, 18.242], [5.225, 9.318, 21.675], [5.218, 1.346, 21.871], [5.137, 2.077, 18.073], [8.721, 8.071, 23.258], [6.967, 5.482, 22.158], [10.47, 5.269, 20.092], [4.8, 5.994, 12.533], [3.467, 0.233, 22.154], [6.957, 4.115, 23.634], [1.724, 9.318, 21.67], [6.073, 4.476, 14.688], [5.214, 2.821, 23.259], [2.424, 1.817, 12.27], [0.018, 10.044, 20.102], [5.158, 3.734, 19.503], [8.708, 4.07, 21.676], [6.972, 6.923, 23.685], [1.714, 4.068, 21.674], [7.993, 4.401, 15.818], [10.46, 4.115, 23.631], [3.463, 4.118, 23.632], [5.61, 7.619, 18.484], [8.31, 9.23, 13.198], [1.577, 7.91, 17.908], [0.207, 1.093, 16.458], [10.082, 8.164, 15.05], [2.268, 2.349, 16.772], [3.091, 3.898, 14.748], [8.663, 4.581, 14.014], [7.116, 6.29, 16.217], [3.045, 3.92, 12.618], [9.925, 6.33, 13.631], [3.608, 10.168, 13.636], [4.255, 9.926, 17.675], [7.188, 2.772, 19.471], [5.34, 6.865, 14.847], [8.522, 7.845, 18.714], [4.838, 3.164, 15.975], [0.927, 4.645, 12.573], [3.557, 6.486, 18.231], [5.092, 9.022, 15.138], [6.813, 4.669, 12.63]]}, "structure_after_r2SCAN": {"cell_angstrom": [10.5, 10.5, 29.0], "elements": "O Si O O Si O O O Si O O O Si Si O O Si O O Si Si Si O O O O O O O Si Si O O Si O Si Si O Si O O O O O O O Si O O Si O Si O Si O Si O O O Si O O O Si O O Si Si O O O O O O Hf O O Hf O Hf O Hf O O Hf O O O O O O Hf O O Hf Hf O O Hf O Hf O O O O O O Hf Hf Hf O Hf O Hf Hf O Hf O O O O Hf O O O Hf Hf O O Hf O O O Hf O O Hf O O O Hf O O O O O Ho O O O O O Ho Ho Ho O O Ho O Ho O Ho O Ho", "tags": "11101001111001111000000001101101110011010000100011111010011010010000101122212222121121212211212111112211211111222112112211221221122212111222122111111111111111111111", "positions_angstrom": [[9.888, 3.205, 15.683], [9.654, 9.284, 13.835], [5.975, 6.156, 9.224], [5.727, 4.44, 7.402], [4.382, 7.505, 11.85], [9.86, 3.636, 6.003], [4.069, 10.345, 7.741], [7.606, 8.154, 10.637], [1.944, 1.003, 10.931], [7.03, 3.978, 9.866], [5.661, 8.396, 12.357], [3.89, 1.062, 5.399], [5.192, 7.603, 6.187], [5.566, 1.729, 11.272], [0.964, 4.807, 9.981], [3.191, 5.798, 9.239], [1.599, 6.166, 9.366], [2.062, 2.992, 5.751], [9.553, 6.292, 6.161], [6.739, 4.906, 8.56], [4.602, 10.347, 6.196], [10.162, 10.208, 6.629], [0.714, 2.523, 7.939], [4.682, 3.587, 5.315], [3.867, 2.398, 7.657], [0.714, 5.868, 14.968], [4.235, 0.78, 15.388], [0.279, 1.008, 5.831], [8.786, 2.073, 9.091], [8.583, 8.703, 9.478], [3.622, 2.554, 6.038], [1.327, 7.488, 10.3], [4.953, 3.205, 11.646], [7.251, 8.14, 12.226], [6.201, 0.14, 6.364], [4.479, 6.776, 9.03], [0.636, 8.734, 11.111], [0.517, 1.545, 10.389], [4.22, 1.172, 8.683], [2.964, 1.122, 9.702], [7.399, 4.626, 5.427], [4.439, 8.884, 5.489], [8.222, 4.952, 7.874], [5.248, 6.187, 5.392], [5.501, 1.423, 9.618], [1.017, 6.368, 7.868], [5.783, 4.693, 5.81], [9.318, 7.638, 8.496], [0.116, 8.49, 12.642], [10.418, 4.746, 11.245], [3.143, 8.029, 12.681], [4.906, 9.891, 15.972], [1.758, 9.922, 11.292], [8.778, 4.847, 6.327], [4.985, 0.588, 12.179], [7.301, 9.563, 6.866], [8.658, 9.953, 6.088], [9.616, 6.112, 11.367], [7.372, 6.68, 12.92], [10.303, 7.266, 7.252], [7.225, 2.034, 11.427], [10.142, 0.188, 8.183], [4.367, 7.405, 7.557], [8.122, 2.828, 10.333], [7.586, 9.566, 8.469], [0.325, 8.695, 6.598], [10.347, 1.604, 8.95], [0.586, 2.57, 6.323], [9.302, 3.567, 11.105], [6.732, 8.081, 6.464], [9.844, 9.329, 10.316], [4.332, 7.808, 10.25], [8.455, 9.019, 21.267], [4.956, 6.297, 21.467], [1.457, 7.771, 22.852], [1.268, -0.07, 17.685], [3.198, 1.375, 23.276], [10.203, -0.066, 21.746], [4.949, 3.767, 21.27], [10.203, 5.183, 21.753], [1.97, 9.45, 14.924], [4.958, 7.77, 22.857], [8.707, 0.305, 17.675], [6.359, 10.009, 16.624], [6.704, -0.067, 21.754], [3.269, 4.871, 19.639], [6.702, 1.372, 23.281], [6.601, 10.091, 19.484], [10.206, 9.066, 23.22], [1.454, 6.296, 21.464], [6.672, 5.039, 19.586], [8.465, 9.339, 19.073], [1.453, 1.047, 21.46], [9.911, 0.238, 14.392], [8.45, 2.519, 22.857], [1.555, 9.012, 19.088], [4.888, 4.515, 17.412], [2.935, 2.441, 19.07], [1.482, 7.717, 15.592], [3.301, 6.702, 15.717], [1.45, 2.518, 22.854], [6.709, 9.066, 23.23], [6.97, 2.405, 16.02], [-0.245, 2.564, 18.663], [3.206, 6.626, 23.276], [8.303, 4.6, 17.478], [3.185, -0.185, 19.57], [6.887, 1.178, 17.568], [1.218, 4.052, 15.598], [1.35, 3.736, 19.142], [10.202, 1.372, 23.277], [3.204, 5.183, 21.751], [8.455, 6.297, 21.466], [4.762, 8.925, 19.147], [2.954, 0.99, 17.643], [8.453, 1.05, 21.464], [8.67, 3.662, 19.188], [1.673, 4.714, 17.415], [3.208, 9.069, 23.228], [10.207, 6.624, 23.281], [3.182, 7.772, 19.472], [6.99, 6.194, 17.885], [4.961, 9.017, 21.271], [4.954, 1.046, 21.467], [4.905, 1.84, 17.725], [8.457, 7.77, 22.854], [6.703, 5.182, 21.755], [10.215, 4.945, 19.697], [4.668, 5.939, 12.346], [3.203, -0.067, 21.75], [6.694, 3.815, 23.231], [1.46, 9.018, 21.267], [5.905, 4.263, 14.375], [4.95, 2.521, 22.856], [2.405, 1.754, 12.262], [-0.238, 9.792, 19.704], [4.897, 3.466, 19.113], [8.444, 3.769, 21.273], [6.708, 6.623, 23.282], [1.45, 3.768, 21.27], [7.871, 4.121, 15.494], [10.196, 3.815, 23.227], [3.199, 3.818, 23.228], [5.357, 7.338, 18.097], [8.178, 9.148, 13.093], [1.387, 7.673, 17.579], [-0.12, 1.077, 16.332], [9.884, 8.108, 14.942], [1.902, 2.162, 16.398], [2.974, 3.817, 14.519], [8.477, 4.486, 13.681], [6.954, 6.064, 15.874], [2.971, 3.892, 12.431], [9.645, 6.309, 13.497], [3.397, 10.075, 13.409], [3.974, 9.611, 17.319], [6.944, 2.499, 19.124], [5.175, 6.66, 14.64], [8.287, 7.576, 18.363], [4.691, 3.007, 15.662], [0.854, 4.538, 12.546], [3.306, 6.246, 17.889], [4.865, 8.826, 14.8], [6.66, 4.618, 12.385]]}, "notes_on_the_results": {"known_limit": "Where our DFT code holds a lanthanide's 4f shell in the core, it uses pslibrary's PAW files with an added f projector. That projector was set by agreement with VASP, so a repeat in VASP isn't wholly independent. "}, "run_times": ["melt and quench of 2 cells with the learned potential PET-MAD, 64 runs (164 atoms): 2,412 to 5,199 s each on 4 vCPUs (AMD EPYC, Intel Xeon).", "r²SCAN relaxation in our DFT code, 128 runs (164 atoms): 117 to 1,041 s each on 16 vCPUs (AMD EPYC, Intel Xeon).", "HSE06 single point in our DFT code, 4 runs (164 atoms): 493 to 879 s each on 16 vCPUs (AMD EPYC, Intel Xeon)."]}